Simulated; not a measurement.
{"formula": "ScCu2", "space_group": "I4/mmm", "property": "Bader charges", "method": {"name": "r²SCAN, with Bader's analysis of the density", "program": "our DFT code", "known_error": "In our tests on over 100 crystals, our DFT code's and VASP's mean charges of an element differed by 0.01 e in the median, and by about 0.3 e at most, in perchlorates, where our DFT code's match a calculation with all the electrons."}, "notes": ["A Bader charge is not an oxidation state: in a salt it's usually smaller, and in an alloy it also counts how the atoms share the space.", "Our own script averages the atoms' charges, and gives any maximum of the density on a bond between two like atoms of a non-metal or metalloid to those atoms.", "Electrons between the atoms, as in an electride, count as an atom's unless the density has a maximum there."], "caution": "The crystal's structure or ground state is in some doubt; see the notes after the results.", "structure": {"cell": {"a": 3.269, "c": 8.327}, "sites": [["Sc", "2a", 0, 0, 0], ["Cu", "4e", 0, 0, 0.3253]], "relaxed_in": "r²SCAN", "starting_structure": "a calculated one from the Materials Project"}, "values": {"mean_charges_e": {"Sc": 1.52, "Cu": -0.76}, "mean_basin_volumes_Å3": {"Sc": 10.7, "Cu": 16.9}}, "ground_state": {"method": "r²SCAN", "program": "our DFT code", "energy_above_hull_meV_per_atom": 0, "magnetic_order": "none"}, "notes_on_the_results": {"notes": ["The remaining notes are on the crystal's structure and ground state.", "Only estimates put some other structures of this formula higher, so one may still be lower. They rest partly on a stored DFT result in VASP's r²SCAN, shifted by a fit to the scale of our DFT code's r²SCAN, and partly on a structure that a learned potential relaxed, and DFT didn't."]}, "run_times": {"this_property": ["Our DFT code, r²SCAN single point with Bader charges (3 atoms, 4,800 k-points): 7 s on 4 vCPUs (AMD EPYC)."]}}